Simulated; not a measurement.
{"material": "A free film of tetragonal (P4₂/nmc) HfO2 with (110) faces, 6 layers of cations thick, at its crystal's own lattice, with 1 × (3 O replaced by 2 N) on each face of the cell", "series": ["A free film of tetragonal (P4₂/nmc) HfO2 with (110) faces, 6 layers of cations thick, at its crystal's own lattice, with both faces ended alike. What changes is the ending.", "A free film of HfO2 with faces that come from the fluorite cube's {100}, 6 layers of cations thick, at its crystal's own lattice, with 1 × (3 O replaced by 2 N) on each face of the cell. What changes is the phase and its face.", "A free film of a compound in the phase tetragonal (P4₂/nmc) with (110) faces, 6 layers of cations thick, at its crystal's own lattice, with 1 × (3 O replaced by 2 N) on each face of the cell. What changes is the compound."], "method": "Plane-wave PAW DFT in VASP 6.6.1, with static nuclei and a 600 eV cutoff, on a neutral periodic film of Hf12O18N4 with 14 Å of vacuum and a dipole correction. It was cut from the crystal's r²SCAN+rVV10 structure (indexed on a cell of 3.565, 3.565 and 5.157 Å at 90.0°, 90.0° and 90.0°), with a face of 5.042 × 5.157 Å at 90.0°. Energies are on a 2×2 k-mesh that is shifted off Γ. Levels are on a 2×2 one with Γ, which can miss a band's edge, and so are HSE06's energies, as differences from r²SCAN+rVV10's. One-shot HSE06 is HSE06's energy and levels on r²SCAN+rVV10's orbitals, without self-consistency. There is no vibrational energy, substrate or electrode. The learned potential PET-MAD, with an electrostatic term of ours, relaxed 691 arrangements of a face on 1 cut of the crystal, with the inside held, and then 51 whole films. It also relaxed 9 starts made from the forms that like films take at another thickness or strain, in a smaller cell or in a like compound. With steps from PET-MAD, r²SCAN+rVV10 relaxed 4 structures, and this is the lowest that keeps the phase. The others ended -0.57, -0.57 and -1.14 eV from it. One that only DFT keeps may have little or no barrier against leaving its phase. No larger cell was searched, and no other phase unless this film or a like one fell into it. Every atom was free, with no symmetry. The other functionals' values are single points on that structure and on its crystal's. By our own marks, a film keeps its phase if at most a twentieth of its middle layers' bonds break, as few are new, and as vectors they lie within 0.3 Å of the crystal's on average, and keep 40% of the differences between their lengths. A bond that moves by over 1.2 Å counts as broken.", "known_errors": ["We have no measured energy for this sort of ending.", "The crystals' ionisation energies in HSE06, one-shot or self-consistent, against 9 from photoemission on oxides and GaN: 7% off on average (our mark is 10%), and 3 are too large in size; the changes between them are 71% off (mark 50%), and 24 of 27 go the right way. This missed our marks.", "A search with twice the effort, from another seed, found a lower form, by over 0.02 J/m², in 3 of 34 films with an ending or moved ions that keep their phase. The largest gain was 0.09 J/m², or 8% of their mean surface energy.", "The records give the forms so found, but a film with no such start may have missed as much.", "In PBEsol, Quantum ESPRESSO's energies for each area differ from VASP's by 1.1% on average, in 82 of our bare films.", "On average over the 348 of our bare HfO2 films that had both, one-shot HSE06 differs from self-consistent HSE06 by 0.3% in the energy for each area, +0.05 eV (+0.6%) in the ionisation energy and +0.13 eV (+2.5%) in the gap.", "Another code, our DFT code, with its own PAW files, puts the polar, antipolar and tetragonal crystals' r²SCAN+rVV10 energies over the monoclinic's within 2.1 meV per cation of VASP's, and within 3.5%."], "doubts": ["Some of these results are doubtful; see the notes after them."], "thickness_at_the_crystal's_density_nm": 1.51, "r²SCAN+rVV10_phase": "Of the 48 bonds that its middle has as cut, it has broken 2, and it has made 0 new. As vectors they lie 0.29 Å from the crystal's, and have 94% of the differences between their lengths. The coordination there is 6.6. So it keeps its phase. It is only metastable, as another film that was found lies 1.14 eV a cell (95 meV per cation) lower in r²SCAN+rVV10, at the same lattice. Of the 48 bonds that that one's middle has as cut, it has broken 6, and it has made 0 new. As vectors they lie 0.63 Å from the crystal's, and have 37% of the differences between their lengths. The coordination there is 6.8. So it has left its phase, as it was cut. Of the compound's crystals that we calculated, each turned and strained to fit, the nearest to its middle is monoclinic (P2₁/c), with the atoms a root-mean-square 0.23 Å off, and the next is tetragonal (P4₂/nmc), at 0.36 Å. That is no close fit.", "energies": {"about": "The film's energy over that of its crystal and the gases, for the area of its two faces, so it's their mean. The cell takes up 4 NH3 and gives off 6 H2O, as free molecules at 0 K.", "surface_energy_J_per_m2": {"r²SCAN+rVV10": 5.311, "r²SCAN": 4.963, "PBEsol": 4.561, "LDA": 5.124, "one-shot HSE06": 4.502, "HSE06": 4.495, "spread_as_percent_of_the_main_value": 15}, "the_compound's_usual_phase": "monoclinic (P2₁/c)", "the_film's_energy_over_that_phase's_crystal_and_the_gases_meV_per_cation": {"r²SCAN+rVV10": 1564.4, "r²SCAN": 1490.0, "PBEsol": 1368.5, "LDA": 1500.7, "one-shot HSE06": 1373.2, "HSE06": 1370.4}, "its_own_crystal's_part_of_that_meV_per_cation": {"r²SCAN+rVV10": 127.8, "r²SCAN": 147.5, "PBEsol": 134.8, "LDA": 114.6, "one-shot HSE06": 155.5, "HSE06": 154.7}, "coverage": "3.85 × (3 O replaced by 2 N) per nm²", "energy_of_the_change_from_the_bare_film_eV": {"for": "each (3 O replaced by 2 N)", "r²SCAN+rVV10": 4.91, "r²SCAN": 4.809, "PBEsol": 4.279, "LDA": 4.659, "one-shot HSE06": 4.278, "HSE06": 4.272, "methods_agree_on_the_sign": "yes"}}, "r²SCAN+rVV10_stress": {"about": "The film's stress beyond its crystal's, as the mean of its two faces. It's positive where a face would shrink, and x is along the cell's first axis.", "surface_stress_N_per_m": {"xx": -0.55, "yy": 2.88, "xy": 0.04}}, "levels_eV": {"the_top's_vacuum_over_the_bottom's": {"r²SCAN+rVV10": 0.0, "r²SCAN": 0.0, "PBEsol": 0.0, "LDA": 0.0, "HSE06": -0.01}, "about_the_edges": "Against the vacuum beside each face. The film's own edges are its last filled and first empty levels, wherever in the film they lie. The crystal's edges are those of the bulk, placed by the mean potential at the middle layers' cations, so they leave out surface states and confinement.", "the_film's_own_edges": {"r²SCAN+rVV10": {"top": {"ionisation_energy": 6.94, "electron_affinity": 3.62}, "bottom": {"ionisation_energy": 6.95, "electron_affinity": 3.62}, "gap": 3.33}, "one-shot HSE06": {"top": {"ionisation_energy": 7.55, "electron_affinity": 3.27}, "bottom": {"ionisation_energy": 7.55, "electron_affinity": 3.27}, "gap": 4.28}, "HSE06": {"top": {"ionisation_energy": 7.56, "electron_affinity": 3.34}, "bottom": {"ionisation_energy": 7.56, "electron_affinity": 3.35}, "gap": 4.22}}, "the_crystal's_edges": {"r²SCAN+rVV10": {"top": {"ionisation_energy": 8.5, "electron_affinity": 3.33}, "bottom": {"ionisation_energy": 8.5, "electron_affinity": 3.33}, "gap": 5.17}, "one-shot HSE06": {"top": {"ionisation_energy": 9.21, "electron_affinity": 2.86}, "bottom": {"ionisation_energy": 9.21, "electron_affinity": 2.87}, "gap": 6.34}, "HSE06": {"top": {"ionisation_energy": 9.23, "electron_affinity": 2.99}, "bottom": {"ionisation_energy": 9.24, "electron_affinity": 3.0}, "gap": 6.24}}, "change_in_the_crystal's_ionisation_energy_from_the_bare_film_as_the_faces'_mean": {"r²SCAN+rVV10": 0.2, "one-shot HSE06": 0.2, "HSE06": 0.2, "methods_agree_on_the_sign": "yes"}}, "r²SCAN+rVV10_structure": {"about": "Coordinations are Hoppe's effective ones, with their weighted bond lengths. An anion's charge is Bader's, with its hydrogens'. A face's anions are those down to 1.2 Å under its outer layer of cations.", "space_group_within_0.05_A": "P2_1", "its_cut_leaves_two_like_faces": true, "the_crystal": {"coordination": 6.8, "bond_A": 2.143, "bader_charge_e": 2.67, "anions": ["8 O on 4 cations at 2.21 Å, -1.33 e"]}, "layers_of_cations_from_the_top": {"coordination": [4.9, 6.3, 6.6, 6.6, 6.3, 4.9], "bond_A": [2.077, 2.145, 2.13, 2.13, 2.145, 2.077], "bader_charge_e": [2.46, 2.58, 2.66, 2.66, 2.58, 2.46]}, "spacings_between_them_A": [2.453, 2.532, 2.503, 2.531, 2.454], "their_changes_from_the_crystal's_percent": [-2.7, 0.4, -0.7, 0.4, -2.7], "each_face's_anions_and_any_foreign_ones_inside": {"top": ["2 N on 4 cations at 2.19 Å, -1.73 e", "2 O on 2 cations at 2.02 Å, -1.29 e"], "bottom": ["2 N on 4 cations at 2.19 Å, -1.73 e", "2 O on 2 cations at 2.02 Å, -1.29 e"]}, "cell_A": [[5.042, 0.0, 0.0], [0.0, 5.157, 0.0], [0.0, 0.0, 28.8]], "fractional_positions": {"O": "0.7746 0.2145 0.7562; 0.2784 0.7156 0.7347; 0.7780 0.2036 0.6682; 0.3153 0.6678 0.6056; 0.7947 0.7733 0.5856; 0.7497 0.2757 0.5838; 0.2566 0.1799 0.5838; 0.2495 0.7873 0.5082; 0.2384 0.2989 0.5001; 0.7389 0.7008 0.4999; 0.7489 0.2124 0.4918; 0.2491 0.7240 0.4162; 0.7560 0.8192 0.4162; 0.2942 0.2264 0.4144; 0.8148 0.3313 0.3944; 0.2778 0.7958 0.3318; 0.7779 0.2840 0.2652; 0.2741 0.7850 0.2438", "Hf": "0.0045 0.9856 0.7168; 0.5461 0.4417 0.7163; 0.9954 0.4687 0.6331; 0.5258 0.9966 0.6296; 0.4849 0.5014 0.5468; 0.9772 0.0179 0.5401; 0.4771 0.9817 0.4599; 0.9846 0.4979 0.4532; 0.0256 0.0028 0.3704; 0.4951 0.5308 0.3669; 0.0458 0.5577 0.2837; 0.5041 0.0138 0.2832", "N": "0.7788 0.7096 0.6786; 0.2722 0.2174 0.6782; 0.7720 0.7820 0.3218; 0.2783 0.2898 0.3215"}}, "notes_on_the_results": {"doubts": ["Any faces with which it leaves its phase are passed over, so its faces needn't be those that it has at other thicknesses.", "No barrier towards the lower film was calculated, so this one may only rest on a shoulder on the way there.", "The bare film keeps this phase only while its symmetry is held, and the ending's energy counts from that held film."]}, "run_times": ["a crystal's r²SCAN+rVV10 relaxation in VASP, with steps from PET-MAD, 6 runs (12 atoms): 264 to 519 s each on 8 vCPUs (AMD EPYC).", "a search of the faces with the learned potential PET-MAD, 5 runs (34 to 36 atoms): 150 to 581 s each on 16 vCPUs (AMD EPYC, Intel Xeon).", "a film's r²SCAN+rVV10 relaxation in VASP, with steps from PET-MAD, 19 runs (34 to 36 atoms): 419 to 2,230 s each on 16 vCPUs (AMD EPYC, Intel Xeon).", "relaxations with the learned potential PET-MAD, 6 runs (34 to 36 atoms): 38 to 121 s each on 8 vCPUs (AMD EPYC, Intel Xeon).", "a film's single points in VASP, in r²SCAN+rVV10, r²SCAN, PBEsol and the LDA, with Bader's charges by critic2, 2 runs (34 to 36 atoms): 442 to 549 s each on 16 vCPUs (AMD EPYC).", "a film's one-shot HSE06 single point in VASP, after one in r²SCAN+rVV10, 2 runs (34 to 36 atoms): 320 to 351 s each on 16 vCPUs (AMD EPYC).", "a film's HSE06 single point in VASP, after one in r²SCAN+rVV10, 2 runs (34 to 36 atoms): 1,329 to 1,713 s each on 32 vCPUs (AMD EPYC).", "a crystal's single points in VASP, in r²SCAN+rVV10, r²SCAN, PBEsol and the LDA, with Bader's charges by critic2, 2 runs (12 atoms): 212 to 288 s each on 8 vCPUs (AMD EPYC).", "a crystal's one-shot HSE06 single point in VASP, after one in r²SCAN+rVV10, 3 runs (12 atoms): 132 to 157 s each on 8 vCPUs (AMD EPYC).", "a crystal's HSE06 single point in VASP, after one in r²SCAN+rVV10 (12 atoms): 391 s on 16 vCPUs (Intel Xeon).", "a crystal's HSE06 single point in VASP, after one in r²SCAN+rVV10, 2 runs (12 atoms): 583 to 947 s each on 32 vCPUs (AMD EPYC).", "a crystal's r²SCAN+rVV10 relaxation in VASP, with steps from PET-MAD, 3 runs (12 to 24 atoms): 415 to 482 s each on 16 vCPUs (AMD EPYC).", "a crystal's single points in VASP, in r²SCAN+rVV10, r²SCAN, PBEsol and the LDA, with Bader's charges by critic2 (12 atoms): 176 s on 16 vCPUs (AMD EPYC).", "a molecule's r²SCAN+rVV10 relaxation in VASP, and its single points in the other functionals, 2 runs (3 to 4 atoms): 344 to 457 s each on 16 vCPUs (AMD EPYC, Intel Xeon)."]}